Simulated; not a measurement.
{"formula": "La6BiAs3P2", "space_group": "C2/m", "property": "relaxed structure and formation energy", "method": {"name": "r²SCAN+rVV10", "program": "dft"}, "notes": ["A learned potential took the relaxation's first steps, and DFT finished it. No distortion of lower symmetry was looked for, except any that an order of spins or orbitals brings, so the crystal may be unstable against one.", "The values with spin–orbit coupling rest on a further run, with no atom moved. All the others leave it out.", "The hull is built from a list of measured and predicted phases of these elements, in the same method. Most of those were relaxed by a learned potential and then loosely by DFT, which in a few left the potential's cell as it was.", "Without spin–orbit coupling, which lowers free atoms of Tl, Pb, Bi and Po, the cohesive energy is too high.", "The states at the Fermi level are averaged over about 0.1 eV.", "A label such as La1 counts that element's sites, in the structure's order.", "Our list of phases has no other structure of this formula, so none was compared."], "values": {"formation_energy_eV_per_atom": -1.707, "energy_above_hull_meV_per_atom": 34, "cohesive_energy_eV_per_atom": 5.39, "band_gap_eV": 0.0, "states_at_fermi_level_per_eV_per_atom": 0.05, "unenhanced_sommerfeld_coefficient_mJ_per_K2_per_mol_of_atoms": 0.12, "density_g_per_cm3": 6.14, "volume_Å3_per_atom": 29.95, "magnetic_order": "none", "formation_energy_with_spin_orbit_eV_per_atom": -1.711, "band_gap_with_spin_orbit_eV": 0.0, "states_at_fermi_level_with_spin_orbit_per_eV_per_atom": 0.08, "dimensions_of_bonding": 3, "is_polar": false, "nearest_neighbours_Å": {"La–As": 3.02, "La–P": 3.03, "La–Bi": 3.2}, "neighbours": {"La1": "3 P (1 at 3.03 and 2 at 3.07 Å) and 3 As (2 at 3.12 and 1 at 3.15 Å) [LaP₃As₃ octahedron]", "La2": "3 As (1 at 3.02 and 2 at 3.15 Å), 2 P at 3.09 Å and 1 Bi at 3.21 Å", "La3": "3 As (2 at 3.02 and 1 at 3.13 Å), 1 P at 3.09 Å and 2 Bi at 3.20 Å [LaAs₃P, with angles of 91, 92, 93 and 176°]", "Bi": "6 La (4 at 3.20 and 2 at 3.21 Å) [octahedron, angles 87 to 93°]", "As1": "6 La (4 at 3.02 and 2 at 3.15 Å)", "As2": "6 La at 3.02 to 3.15 Å", "P": "6 La (1 at 3.03, 2 at 3.07 and 3 at 3.09 Å)"}, "lowest_mixture_of_other_formulas": [{"formula": "LaAs", "space_group": "Fm-3m", "share_of_atoms": 0.5, "formation_energy_eV_per_atom": -1.834, "structure_is_from": "the Materials Project"}, {"formula": "LaP", "space_group": "Fm-3m", "share_of_atoms": 0.333, "formation_energy_eV_per_atom": -1.819, "structure_is_from": "the Materials Project"}, {"formula": "LaBi", "space_group": "Fm-3m", "share_of_atoms": 0.167, "formation_energy_eV_per_atom": -1.305, "structure_is_from": "the Materials Project"}], "energy_above_that_mixture_meV_per_atom": 34}, "structure": {"cell": {"a": 19.126, "b": 4.384, "c": 8.804, "beta": 103.16}, "sites": [["La", "4i", 0.1689, 0, 0.5803], ["La", "4i", 0.1726, 0, 0.0913], ["La", "4i", 0.4976, 0, 0.7347], ["Bi", "2a", 0, 0, 0], ["As", "2c", 0, 0, 0.5], ["As", "4i", 0.3347, 0, 0.1688], ["P", "4i", 0.3318, 0, 0.6639]], "relaxed_in": "r²SCAN+rVV10", "before_relaxation": {"source": "a calculated one from the Alexandria database", "space_group": "C2/m", "cell": {"a": 19.164, "b": 4.391, "c": 8.828, "beta": 103.14}, "sites": [["La", "4i", 0.1692, 0, 0.5799], ["La", "4i", 0.1732, 0, 0.0925], ["La", "4i", 0.4971, 0, 0.7336], ["Bi", "2a", 0, 0, 0], ["As", "2c", 0, 0, 0.5], ["As", "4i", 0.335, 0, 0.1687], ["P", "4i", 0.3317, 0, 0.6636]]}}, "notes_on_the_results": {"notes": ["Through its 3 As and 3 P, La1 shares edges with 12 La, and corners with 6 La (La–P/As–La 176 to 180°). Through its 3 As and 2 P, La2 shares edges with 8 La, and corners with 9 La (La–P/As–La 93 to 178°). Through its 3 As and 1 P, La3 shares edges with 5 La, and corners with 10 La (La–As/P–La 93 to 180°). That count leaves out Bi.", "The formation energy is relative to double hcp La, rhombohedral Bi, grey As and black P (measured enthalpies usually start from red P or else from white P, which lies higher).", "No lower state came from starting with parallel spins.", "It has no gap, as the valence and conduction bands overlap, by at least 0.25 eV.", "With spin–orbit coupling it has no gap, as the valence and conduction bands overlap by at least 0.29 eV. Without it there is none, as they overlap by at least 0.25 eV. The two overlaps come from different k-points, so a change in them needn't all be the coupling's."], "on_the_method": {"known_error": "On compounds with a large volume per atom in our tests, it missed measured formation enthalpies by 0.06 eV per atom and volumes by 1.7% on average. Its competing phases and elements may have used any of our builds. Put on one zero, their energies agreed within 0.13 meV per atom in nine of ten, but about one magnetic run in fifty ended in another state."}}, "run_times": {"relaxation_and_ground_state": ["The learned potential PET-MAD, first guess at the structure, which DFT may not use (12 atoms): 9 s on 4 vCPUs (AMD EPYC).", "r²SCAN+rVV10 single point (12 atoms, 36 k-points, spin-polarised): 28 s on 4 vCPUs (AMD EPYC).", "r²SCAN+rVV10 single point, 4 runs (12 atoms): from 9 s (96 k-points, light settings) to 15 s (288 k-points) on 16 vCPUs (AMD EPYC), summing to 45 s.", "r²SCAN+rVV10 relaxation (12 atoms, 120 k-points, 6 steps): 22 s on 16 vCPUs (AMD EPYC).", "r²SCAN+rVV10 single point with band energies, 2 runs (12 atoms, 144 k-points): 12 s (bands at 12 k-points) and 26 s (bands at 204 k-points) on 16 vCPUs (AMD EPYC).", "r²SCAN+rVV10 single point with density of states (12 atoms, 64 k-points, 512-point k-mesh for the density of states): 21 s on 16 vCPUs (AMD EPYC).", "r²SCAN+rVV10+SOC single point with density of states (12 atoms, 64 k-points, 512-point k-mesh for the density of states): 4.0 min on 16 vCPUs (AMD EPYC).", "r²SCAN+rVV10+SOC single point with band energies (12 atoms, 64 k-points, bands at 11 k-points): 29 s on 16 vCPUs (AMD EPYC).", "Together these used 1.8 vCPU-hours."]}}